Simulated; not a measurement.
{"subject": "Diffusion of one F adatom on Pt(100)", "series": ["Adatoms on Pt(100), in which the adatom changes", "F adatoms on metals' fcc (100) faces, in which the substrate's metal changes"], "substrate": "The cell has Pt₈₀ and one adatom, in 11.10 × 11.10 Å at 90°, and is 23.4 Å high. It was cut from the fcc crystal (a = 3.926 Å in r²SCAN+rVV10), with close-packed rows along x, and its lowest 32 atoms are held. The clean slab was relaxed in each semilocal method, also from one random shake, which found nothing lower by over 0.02 eV. No other reconstruction was tried, whatever the real face does.", "method": {"r²SCAN+rVV10": "Plane-wave PAW in the DFT code, with a cutoff of 570 eV (the middle of a smooth one), 3 × 3 k-points centred on Γ, Gaussian smearing of 0.15 eV extrapolated to zero, and a dipole correction. Sites and saddles were run without spin, unless a test of each found a lower magnetic state. Each site and saddle is converged to 0.03 eV/Å on DFT's own forces, and each saddle's DFT curvature along its path is negative or nearly zero, unless a doubt says otherwise. Forces had an SCF tolerance of 1e-6 eV an atom, which is looser than the default. Each energy had the default, and the program's search for lower electronic states.", "PBEsol": "Converged in the same way at its own lattice constant (-0.2%), with a cutoff of 510 eV. r²SCAN+rVV10's points didn't give its barriers, so it had a search of its own, from those paths.", "RPBE": "Converged in the same way at its own lattice constant (+1.7%), with a cutoff of 510 eV. r²SCAN+rVV10's points didn't give its barriers, so it had a search of its own, from those paths.", "search": "The learned potential PET-MAD-S v1.6.0 and then PET-OMAD-S v1.0.0, corrected to this case's 11 r²SCAN+rVV10 points, proposed the structures. From 5 unlike places it found 1 site and traced 1 path between sites. Exchange with the surface's atoms isn't covered. Every energy here is DFT's, but which sites a saddle joins, and the stability of each point in other directions, rest on that corrected potential.", "left_out": "The energies have no zero-point or thermal part, and no spin–orbit coupling. The cell is neutral, and the surface has no defects but those named."}, "known_errors": ["Against 87 measured barriers on flat faces, mostly of metals, r²SCAN+rVV10's median error is 26% (0.08 eV), more often too high than too low, which misses our mark of 20%. Between cases that share an adatom or a substrate and differ by over 0.1 eV, it has the right order in 169 of 186 pairs, with a mean error of 47% of the mean difference. The measurements have errors too, and those of different laboratories sometimes differ severalfold. On the 67 that all three have, the median errors are 25% in r²SCAN+rVV10, 26% in PBEsol and 19% in RPBE.", "Against 26 measured adsorption energies of metal atoms, nearly all on metals, r²SCAN+rVV10's median error is 26% (0.53 eV; always guessing the measured median gives 15%), and it binds too strongly in 21. That misses our mark of 10%.", "A harder search from other starts, begun on another potential, was made for 24 random cases of this sort. It changed none of 31 barriers by over 0.03 eV, and 2 more had a value in only one of the searches. Rearranged structures are only met by chance, and it met one over 0.1 eV below the usual search's lowest in 1 of those cases. In one its lowest site was 1.6 eV (20%) higher.", "In 15 random cases on flat metals, two more layers with a finer k-mesh and more vacuum changed barriers by a mean of 0.01 eV (2% of their mean size) and at most 0.03 eV, and adsorption energies by a mean of 0.04 eV (1% or less of their mean size) and at most 0.14 eV. In 1 case the larger cell gave no barrier. In one more the two cells' lowest sites were unlike structures, 2.8 eV apart.", "In 11 random cases on flat metals, a wider cell changed barriers by a mean of 0.01 eV (3% of their mean size) and at most 0.07 eV, and adsorption energies by a mean of 0.04 eV (1% of their mean size) and at most 0.11 eV. In one more the two cells' lowest sites were unlike structures, 1.1 eV apart."], "meanings": "An adsorption energy is from the clean slab and the free atom, and is negative where the atom binds. A barrier for hopping is the highest saddle on the lowest route that was found from the adatom's lowest site to a copy of it, less that site's energy. A structure counts as rearranged, and not as a site, if an atom of the slab has left its place, or if the adatom lies over 2 Å below where it would touch the slab from above (by covalent radii).", "doubts": ["Some of these results are doubtful; see the notes after them."], "energies_eV": {"barrier for hopping, in the easiest direction": {"r²SCAN+rVV10": 0.269, "PBEsol": 0.203, "RPBE": 0.096}, "adsorption energy": {"r²SCAN+rVV10": -3.395, "PBEsol": -3.612, "RPBE": -2.984}}, "agreement_between_methods": ["The barrier for hopping spans 0.173 eV among these 3 methods, or 91% of their mean size.", "The adsorption energy spans 0.628 eV among these 3 methods, or 19% of their mean size.", "They agree on the sign of each energy that more than one of them gives."], "rates_per_second": {"about": "At 25, 100, 250 and 400 °C, for crossing one copy of that saddle from the site that its barrier counts from, by transition-state theory with no tunnelling or recrossing. Every method takes r²SCAN+rVV10's prefactors, which treat the adatom alone, on a held slab, as a quantum harmonic oscillator. The prefactors haven't been checked against measurements, and an error of 0.1 eV in a barrier changes a rate 49-fold at 25 °C and 5.6-fold at 400 °C.", "hopping, in the easiest direction": {"prefactor": "1.0e13, 1.0e13, 1.0e13, 1.0e13 (from vibrations of 3.7, 7.1 and 10.7 THz at the site, and 1.9 and 14.6 THz across the saddle)", "note": "The barrier is under 3 kT from 100 °C in RPBE. The motion is then no longer by separate hops, and the rate is only a scale.", "r²SCAN+rVV10": "2.8e8, 2.4e9, 2.6e10, 9.9e10", "PBEsol": "3.7e9, 1.8e10, 1.1e11, 3.1e11", "RPBE": "2.4e11, 5.1e11, 1.2e12, 2.0e12", "fastest_over_slowest": "8.4e2, 2.2e2, 46, 20"}}, "routes_in_r²SCAN+rVV10": {"barrier for hopping, in the easiest direction": "Routes of this height span the whole plane. On the corrected potential one of them has 2 moves, of 2.0 and 2.0 Å, and advances by (-2.8, 0.0) Å."}, "sites_and_saddles_in_r²SCAN+rVV10": {"lowest site": {"place": "a bridge", "nearest_neighbours_A": "2 Pt at 2.11", "height_over_the_clean_slab's_outermost_atom_A": 1.54, "most_displaced_atom_of_the_slab": "Pt, by 0.18 Å", "adatom's_Bader_charge_e": -0.59, "adatom's_Hirshfeld_moment_muB": 0.0, "change_in_the_work_function_eV": 0.13, "atoms_around_the_adatom_A": "F 0.00 0.00 0.00; Pt 1.54 0.00 -1.45; Pt -1.54 0.00 -1.45; Pt 1.40 -2.81 -1.54; Pt -1.40 -2.81 -1.54; Pt -1.40 2.81 -1.54; Pt 1.40 2.81 -1.54; Pt 0.00 -1.37 -3.41; Pt 0.00 1.37 -3.41"}, "saddle of the hop": {"energy_over_the_lowest_site_eV": 0.269, "place": "0.9 Å from the site atop an atom", "nearest_neighbours_A": "1 Pt at 1.97", "height_over_the_clean_slab's_outermost_atom_A": 1.82, "most_displaced_atom_of_the_slab": "Pt, by 0.21 Å", "adatom's_Bader_charge_e": -0.59, "adatom's_Hirshfeld_moment_muB": 0.0, "change_in_the_work_function_eV": 0.26, "adatom's_rough_share_of_the_motion_along_the_path": 0.93, "atoms_around_the_adatom_A": "F 0.00 0.00 0.00; Pt 0.73 0.73 -1.68; Pt 0.63 -2.22 -1.81; Pt -2.22 0.63 -1.81; Pt -2.17 -2.17 -1.83; Pt -0.75 -0.75 -3.68; Pt 3.45 0.62 -1.80; Pt 0.62 3.45 -1.80"}}, "in_the_other_searches": {"PBEsol": {"lowest site": {"place": "a bridge", "nearest_neighbours_A": "2 Pt at 2.11", "size_of_the_adatom's_moment_muB": 0.0}, "saddle of the easiest hop": {"place": "0.5 Å from the site atop an atom", "nearest_neighbours_A": "1 Pt at 1.94", "size_of_the_adatom's_moment_muB": 0.0}}, "RPBE": {"lowest site": {"place": "a bridge", "nearest_neighbours_A": "2 Pt at 2.17", "size_of_the_adatom's_moment_muB": 0.0}, "saddle of the easiest hop": {"place": "0.6 Å from a bridge", "nearest_neighbours_A": "1 Pt at 2.00", "size_of_the_adatom's_moment_muB": 0.0}}}, "clean_surface": {"work_function_eV": {"r²SCAN+rVV10": 5.83, "PBEsol": 5.8, "RPBE": 5.51}, "top_layer's_d_band_centre_from_the_Fermi_level_eV": {"r²SCAN+rVV10": {"Pt": -2.22}}}, "free_atom": {"moment_muB": {"r²SCAN+rVV10": 1.0, "PBEsol": 1.0, "RPBE": 1.0}}, "notes_on_the_results": {"doubts": ["The separate search in RPBE gave a lower barrier for hopping in the easiest direction. Its saddle isn't quite r²SCAN+rVV10's, so the difference may be a missed path's, and not the functional's."]}, "run_times": ["r²SCAN+rVV10 relaxation of a bulk metal in the DFT code (1 atoms): 10 s on 8 vCPUs (AMD EPYC).", "r²SCAN+rVV10 relaxation of a clean slab (80 atoms): 942 s on 16 vCPUs (AMD EPYC).", "search for sites and paths on the learned potential PET-MAD-S v1.6.0 (81 atoms): 84 s on 8 vCPUs (AMD EPYC).", "r²SCAN+rVV10 single points that steer the search in the DFT code, 3 runs (81 atoms): 11 to 21 s each on one H100.", "search for sites and paths on the learned potential PET-OMAD-S v1.0.0, corrected to the DFT points so far, 9 runs (81 atoms): 78 to 254 s each on 8 vCPUs (AMD EPYC, Intel Xeon).", "r²SCAN+rVV10 points that settle a minimum, and its search for lower states, in the DFT code (81 atoms): 59 s on one H100.", "r²SCAN+rVV10 points that settle a saddle, and its search for lower states, in the DFT code (81 atoms): 63 s on one H100.", "r²SCAN+rVV10 single point of a clean slab, with the search for lower states, in the DFT code (80 atoms): 872 s on 16 vCPUs (AMD EPYC).", "r²SCAN+rVV10 states of a free atom in the DFT code (1 atoms): 36 s on 8 vCPUs (AMD EPYC).", "r²SCAN+rVV10 single points for the adatom's vibrations in the DFT code, 2 runs (81 atoms): 29 to 37 s each on one H100.", "PBEsol relaxation of a bulk metal in the DFT code (1 atoms): 7 s on 8 vCPUs (AMD EPYC).", "PBEsol relaxation of a clean slab, 2 runs (80 atoms): 21 to 359 s each on 16 vCPUs (AMD EPYC).", "PBEsol single point of a clean slab, with the search for lower states, in the DFT code (80 atoms): 27 s on one H100.", "PBEsol states of a free atom in the DFT code (1 atoms): 11 s on 8 vCPUs (AMD EPYC).", "PBEsol points that settle a minimum, and its search for lower states, in the DFT code, 2 runs (81 atoms): 31 to 38 s each on one H100.", "PBEsol points that settle a saddle, and its search for lower states, in the DFT code, 2 runs (81 atoms): 52 to 74 s each on one H100.", "RPBE relaxation of a bulk metal in the DFT code (1 atoms): 8 s on 8 vCPUs (AMD EPYC).", "RPBE relaxation of a clean slab, 2 runs (80 atoms): 20 to 306 s each on 16 vCPUs (AMD EPYC).", "RPBE single point of a clean slab, with the search for lower states, in the DFT code (80 atoms): 27 s on one H100.", "RPBE states of a free atom in the DFT code (1 atoms): 22 s on 8 vCPUs (AMD EPYC 9755).", "RPBE points that settle a minimum, and its search for lower states, in the DFT code, 2 runs (81 atoms): 43 to 62 s each on one H100.", "RPBE points that settle a saddle, and its search for lower states, in the DFT code, 2 runs (81 atoms): 43 to 80 s each on one H100.", "RPBE single points that steer the search in the DFT code (81 atoms): 11 s on one H100."]}